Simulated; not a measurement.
{"material": "amorphous SiO₂/largely crystalline HfO₂ with an oxide layer of Nd", "family": "dipole layers between amorphous silica and largely crystalline hafnia", "design": {"dopant": "Nd", "codopant": null, "share": 50}, "added_cations_1e14_per_cm2": {"Nd": 7.26}, "method": "Learned potentials made this structure. NEP89 quenched the two films, and PET-MAD relaxed them, and then, with every mass set to 25 u, melted the middle of the stack at 5000 K, held it at 3200 K for 4.5 ps, cooled it to 1400 K in 9 ps and then to 100 K, and relaxed it. r²SCAN in our DFT code at 500 eV (PAW, Γ point, dipole correction) then relaxed it for up to 12 steps, towards 0.12 eV/Å. Atoms tagged 0 stayed where the potentials put them, and those tagged 2 moved as one body. The undoped stacks' and crystalline oxides' values were calculated beforehand in our DFT code, with the same PAW files. A threshold shift is the vacuum step of a blank, which is the same stack with a layer of HfO₂, less this stack's. The learned potential is poor for open 4f shells, so it melted La in place of Nd, and only the DFT relaxation tells the two apart. There Nd is trivalent, with its 4f electrons held in the core, so their levels are left out of the gap.", "check_against_measurements": "This method missed its check: for six elements, differences between mean shifts were 0.32 V off, where 0.25 was allowed and predicting no change gives 0.44. That supports a large change's direction, and not its size. The other quantities are unchecked. No measured shift was compared for Nd.", "limits": "There is no silicon channel, gate metal or fixed charge, and the layer was put at the interface by hand. The potentials have no explicit long-range electrostatics. PET-MAD's energies favour large dipoles more than r²SCAN's do, so it probably exaggerates differences between layers. The slab's free faces can set its gap. The melt's height is fixed by an assumed volume for each oxide, which the added thickness mostly repeats.", "note": "This is one small glass. Its step scatters from glass to glass by 0.6 to 1.2 V, depending on the layer, so only the mean of many is a prediction. A state's shares are as our DFT code divides it among the atoms, and another division would give other shares.", "caution": "Some of these results are doubtful; see the notes after them.", "zero_of_the_shifts": "The blank only adds HfO₂ to HfO₂, which should shift nothing, yet its vacuum step lies 0.26 ± 0.05 V from that of the stack with no layer, for an unknown cause. So the zero of these shifts is unsure by about that much, and those from the blank were mostly more negative than the measured ones.", "threshold_shift_of_all_cells_V": {"mean": -0.508, "standard_error": 0.069, "cells": 127, "mean_from_the_stack_with_no_layer": -0.242}, "r2SCAN": {"vacuum_step_hafnia_less_silica_eV": -0.55, "slab_gap_eV": 3.955, "highest_filled_state_shares": {"Si": 0.0, "O": 0.96, "Hf": 0.03, "Nd": 0.01}, "lowest_empty_state_shares": {"Si": 0.0, "O": 0.43, "Hf": 0.56, "Nd": 0.01}, "threshold_shift_V": -0.071, "largest_force_left_eV_per_angstrom": 0.067, "dopants": {"Nd": {"effective_coordination_number": 6.11, "oxygen_bond_angstrom": 2.434, "share_of_its_oxygens_on_Si": 0.54, "share_of_its_oxygens_on_Hf": 0.59}}, "Si_O_Si_bridges": 41, "oxygens_on_one_Si": 15, "O_O_bonds": 0}, "structure_from_the_learned_potentials": {"cell_angstrom": [10.5, 10.5, 30.0], "elements": "Si O O Si Si O O O O Si O O O Si O Si O Si O O O O Si O Si Si Si Si O O Si O O O Si Si Si Si O O O O Si O O O Si O O O O O O O O Si O O O O O O O O O Si O Si O Si O Si O O O Hf O O Hf O Hf Hf Hf O O Hf Hf O Hf O O O Hf O Hf O O O O O Hf Hf O O Hf O Hf O O O O O O Hf Hf O O Hf O O O O O Hf O Hf O O O Hf O Hf O O O Hf Hf O O Hf O O O O O Nd O O O O Nd O Nd Nd O Nd Nd O O O O O Nd Nd", "tags": "01111010111010101101110001110011001101001000010100111111110111100010000121221121212121122221121111212221221111211112212212112222221221121211212111111111111111111111", "positions_angstrom": [[6.169, 8.598, 8.697], [8.019, 2.475, 12.534], [10.0, 3.349, 9.611], [9.355, 1.76, 12.003], [8.902, 3.311, 15.6], [3.147, 6.063, 6.938], [1.542, 7.751, 15.3], [7.966, 6.501, 6.195], [5.129, 7.973, 9.863], [8.203, 7.31, 12.696], [2.08, 4.847, 16.354], [3.481, 0.656, 8.358], [6.197, 4.003, 12.537], [1.668, 5.991, 7.628], [7.331, 8.464, 13.446], [1.436, 3.488, 6.329], [9.041, 9.616, 15.736], [7.844, 9.061, 16.682], [7.749, 8.847, 8.889], [0.099, 2.933, 12.016], [5.056, 1.397, 10.358], [10.428, 8.034, 10.275], [9.06, 3.06, 6.675], [9.16, 4.525, 7.319], [2.323, 1.757, 8.546], [10.175, 4.193, 10.972], [4.768, 4.736, 12.634], [1.175, 6.981, 10.492], [2.502, 4.258, 5.316], [5.231, 5.897, 5.538], [8.854, 7.816, 9.701], [8.01, 1.993, 15.705], [0.892, 1.212, 9.067], [1.892, 6.64, 9.108], [4.202, 7.627, 11.174], [7.782, 4.288, 12.82], [6.396, 6.218, 6.682], [3.959, 10.239, 12.842], [6.425, 4.864, 7.619], [9.197, 1.808, 7.708], [8.567, 4.212, 16.925], [5.918, 7.503, 7.538], [6.14, 3.351, 7.042], [2.119, 2.193, 6.993], [5.834, 2.175, 8.112], [2.843, 2.683, 9.786], [3.899, 4.96, 5.966], [4.549, 8.94, 12.08], [10.445, 3.09, 5.734], [4.702, 3.563, 6.293], [8.704, 4.194, 14.232], [3.2, 1.013, 12.005], [0.69, 5.481, 11.071], [8.759, 4.706, 11.546], [2.521, 7.557, 11.246], [3.8, 2.214, 11.03], [3.851, 3.577, 11.904], [9.792, 0.656, 13.063], [7.493, 2.953, 6.16], [1.899, 10.399, 15.718], [8.035, 7.452, 11.041], [9.149, 1.082, 10.495], [4.385, 5.016, 14.191], [9.209, 6.753, 8.526], [0.376, 6.528, 6.708], [5.028, 0.92, 8.776], [7.374, 5.976, 13.225], [9.854, 1.72, 9.191], [5.696, 10.062, 8.276], [9.309, 6.097, 7.078], [1.32, 4.409, 7.689], [2.455, 9.01, 15.004], [7.317, 10.189, 22.866], [8.8, 8.851, 21.034], [2.063, 2.454, 24.632], [5.567, 3.825, 23.156], [6.443, 9.558, 16.005], [2.728, 9.461, 18.139], [3.819, 6.409, 24.259], [9.962, 1.914, 18.106], [2.067, 3.824, 23.159], [0.89, 3.425, 17.481], [9.066, 9.075, 23.159], [4.072, 7.46, 19.381], [5.57, 5.263, 24.683], [7.084, 9.816, 19.856], [0.388, 4.827, 20.468], [7.315, 7.663, 22.675], [0.319, 6.41, 24.259], [0.314, 7.662, 22.675], [9.067, 7.705, 24.632], [5.498, 9.306, 21.063], [5.352, 5.668, 18.8], [5.568, 0.014, 24.682], [3.29, 3.029, 19.669], [0.239, 5.075, 18.447], [9.404, 6.354, 20.339], [0.192, 10.367, 19.853], [2.064, 7.704, 24.634], [7.681, 7.417, 16.735], [2.066, 9.074, 23.16], [7.318, 6.41, 24.258], [3.812, 7.662, 22.676], [3.097, 2.473, 14.904], [0.317, 1.161, 24.257], [0.317, 10.188, 22.869], [0.202, 8.329, 20.43], [10.448, 7.907, 18.431], [2.166, 8.947, 21.044], [1.07, 2.994, 19.613], [0.313, 2.412, 22.673], [5.495, 5.846, 20.947], [2.331, 4.36, 21.153], [9.95, 1.696, 20.147], [7.457, 6.634, 20.81], [9.067, 0.013, 24.682], [3.81, 2.412, 22.673], [3.912, 3.891, 15.995], [0.318, 4.939, 22.87], [2.068, 0.012, 24.683], [9.332, 3.628, 20.977], [5.564, 2.455, 24.628], [3.361, 1.138, 20.075], [3.406, 6.36, 20.934], [2.07, 5.262, 24.684], [3.817, 1.161, 24.257], [9.064, 2.455, 24.628], [3.817, 4.938, 22.869], [5.564, 7.704, 24.631], [9.067, 3.826, 23.157], [8.014, 1.174, 19.997], [7.318, 1.161, 24.255], [3.816, 10.188, 22.869], [6.908, 7.739, 19.372], [5.506, 10.468, 18.705], [5.566, 9.076, 23.158], [3.749, 9.717, 19.871], [7.312, 2.414, 22.672], [5.234, 3.571, 19.29], [9.0, 6.188, 17.856], [9.068, 5.264, 24.682], [0.051, 2.998, 15.587], [7.318, 4.941, 22.867], [1.474, 6.634, 20.319], [8.19, 9.728, 18.109], [5.85, 7.198, 15.04], [5.321, 2.583, 16.626], [3.334, 5.167, 19.06], [10.069, 6.24, 16.234], [4.988, 5.683, 16.811], [7.507, 0.259, 14.12], [7.371, 5.24, 18.959], [0.177, 10.136, 17.454], [7.111, 2.652, 18.176], [3.948, 8.621, 15.492], [0.491, 5.856, 14.388], [2.159, 6.912, 17.709], [2.776, 2.715, 17.677], [9.747, 7.191, 13.096], [5.031, 0.329, 13.85], [4.658, 6.199, 11.851], [2.542, 9.657, 13.478], [1.423, 1.494, 13.941], [4.361, 0.38, 16.617]]}, "structure_after_r2SCAN": {"cell_angstrom": [10.5, 10.5, 30.0], "elements": "Si O O Si Si O O O O Si O O O Si O Si O Si O O O O Si O Si Si Si Si O O Si O O O Si Si Si Si O O O O Si O O O Si O O O O O O O O Si O O O O O O O O O Si O Si O Si O Si O O O Hf O O Hf O Hf Hf Hf O O Hf Hf O Hf O O O Hf O Hf O O O O O Hf Hf O O Hf O Hf O O O O O O Hf Hf O O Hf O O O O O Hf O Hf O O O Hf O Hf O O O Hf Hf O O Hf O O O O O Nd O O O O Nd O Nd Nd O Nd Nd O O O O O Nd Nd", "tags": "01111010111010101101110001110011001101001000010100111111110111100010000121221121212121122221121111212221221111211112212212112222221221121211212111111111111111111111", "positions_angstrom": [[6.169, 8.598, 8.697], [7.96, 2.503, 12.483], [10.016, 3.35, 9.597], [9.295, 1.774, 11.985], [8.889, 3.284, 15.469], [3.147, 6.063, 6.938], [1.495, 7.844, 15.272], [7.966, 6.501, 6.195], [5.102, 8.015, 9.836], [8.165, 7.359, 12.666], [1.959, 4.944, 16.199], [3.481, 0.656, 8.358], [6.188, 4.082, 12.401], [1.668, 5.991, 7.628], [7.277, 8.518, 13.379], [1.436, 3.488, 6.329], [8.984, 9.652, 15.633], [7.78, 9.077, 16.556], [7.749, 8.847, 8.889], [0.064, 2.923, 12.004], [5.033, 1.427, 10.352], [10.413, 8.051, 10.247], [9.06, 3.06, 6.675], [9.16, 4.525, 7.319], [2.323, 1.757, 8.546], [10.171, 4.197, 10.962], [4.772, 4.825, 12.553], [1.156, 7.0, 10.485], [2.502, 4.258, 5.316], [5.231, 5.897, 5.538], [8.843, 7.815, 9.696], [7.895, 2.044, 15.592], [0.892, 1.212, 9.067], [1.892, 6.64, 9.108], [4.168, 7.709, 11.144], [7.758, 4.342, 12.756], [6.396, 6.218, 6.682], [3.914, 10.335, 12.802], [6.425, 4.864, 7.619], [9.197, 1.808, 7.708], [8.673, 4.164, 16.842], [5.918, 7.503, 7.538], [6.14, 3.351, 7.042], [2.119, 2.193, 6.993], [5.834, 2.175, 8.112], [2.844, 2.729, 9.736], [3.899, 4.96, 5.966], [4.493, 9.052, 12.008], [10.445, 3.09, 5.734], [4.702, 3.563, 6.293], [8.693, 4.229, 14.149], [3.152, 1.112, 11.977], [0.686, 5.491, 11.064], [8.748, 4.73, 11.488], [2.491, 7.613, 11.226], [3.789, 2.291, 11.002], [3.847, 3.688, 11.806], [9.697, 0.666, 13.052], [7.493, 2.953, 6.16], [1.883, 10.501, 15.657], [7.996, 7.449, 11.008], [9.123, 1.088, 10.475], [4.427, 5.136, 14.106], [9.209, 6.753, 8.526], [0.376, 6.528, 6.708], [5.028, 0.92, 8.776], [7.351, 6.021, 13.198], [9.854, 1.72, 9.191], [5.696, 10.062, 8.276], [9.309, 6.097, 7.078], [1.32, 4.409, 7.689], [2.419, 9.093, 14.954], [7.181, 10.248, 22.703], [8.655, 8.895, 20.871], [1.927, 2.513, 24.469], [5.431, 3.884, 22.993], [6.397, 9.645, 15.896], [2.561, 9.408, 17.999], [3.683, 6.468, 24.096], [9.929, 1.865, 17.869], [1.931, 3.883, 22.996], [0.782, 3.503, 17.292], [8.93, 9.135, 22.996], [3.956, 7.489, 19.276], [5.434, 5.323, 24.52], [6.962, 9.86, 19.677], [0.269, 4.863, 20.308], [7.18, 7.723, 22.512], [0.183, 6.47, 24.096], [0.178, 7.722, 22.512], [8.931, 7.764, 24.469], [5.374, 9.376, 20.904], [5.252, 5.763, 18.629], [5.433, 0.073, 24.519], [3.181, 3.07, 19.458], [0.206, 5.187, 18.298], [9.265, 6.378, 20.154], [0.032, 10.411, 19.695], [1.928, 7.763, 24.471], [7.548, 7.442, 16.58], [1.93, 9.134, 22.997], [7.183, 6.469, 24.095], [3.676, 7.722, 22.513], [2.942, 2.758, 14.588], [0.181, 1.22, 24.094], [0.181, 10.247, 22.706], [0.08, 8.388, 20.287], [10.392, 7.943, 18.3], [2.013, 9.063, 20.886], [0.937, 3.058, 19.403], [0.177, 2.471, 22.51], [5.392, 5.809, 20.806], [2.219, 4.356, 20.982], [9.806, 1.741, 19.874], [7.33, 6.651, 20.689], [8.931, 0.073, 24.519], [3.674, 2.471, 22.51], [3.801, 3.951, 15.839], [0.183, 4.999, 22.706], [1.932, 0.072, 24.52], [9.211, 3.662, 20.792], [5.428, 2.514, 24.465], [3.268, 1.172, 19.81], [3.307, 6.328, 20.798], [1.934, 5.321, 24.521], [3.681, 1.22, 24.094], [8.928, 2.514, 24.465], [3.681, 4.998, 22.706], [5.429, 7.764, 24.467], [8.931, 3.885, 22.994], [7.838, 1.268, 19.687], [7.182, 1.221, 24.092], [3.68, 10.247, 22.706], [6.724, 7.714, 19.249], [5.38, 10.404, 18.508], [5.43, 9.135, 22.995], [3.609, 9.722, 19.704], [7.176, 2.474, 22.509], [5.106, 3.626, 19.074], [8.921, 6.224, 17.729], [8.932, 5.323, 24.519], [0.017, 2.926, 15.4], [7.182, 5.0, 22.704], [1.369, 6.679, 20.251], [8.146, 9.648, 18.015], [5.777, 7.247, 14.938], [5.196, 2.595, 16.45], [3.217, 5.226, 18.902], [9.92, 6.332, 16.102], [4.886, 5.768, 16.664], [7.458, 0.29, 14.065], [7.252, 5.238, 18.719], [0.128, 10.122, 17.328], [6.988, 2.798, 17.974], [3.931, 8.7, 15.352], [0.457, 5.978, 14.331], [2.033, 6.937, 17.661], [2.666, 2.785, 17.468], [9.718, 7.261, 13.013], [4.991, 0.415, 13.813], [4.651, 6.299, 11.808], [2.484, 9.75, 13.421], [1.347, 1.48, 13.851], [4.37, 0.38, 16.496]]}, "notes_on_the_results": {"known_limit": "Where our DFT code holds a lanthanide's 4f shell in the core, it uses pslibrary's PAW files with an added f projector. That projector was set by agreement with VASP, so a repeat in VASP isn't wholly independent. "}, "run_times": ["melt and quench of 2 cells with the learned potential PET-MAD, 64 runs (164 atoms): 2,869 to 5,592 s each on 4 vCPUs (AMD EPYC, Intel Xeon).", "r²SCAN relaxation in our DFT code, 127 runs (164 atoms): 146 to 1,504 s each on 16 vCPUs (AMD EPYC, Intel Xeon).", "HSE06 single point in our DFT code, 4 runs (164 atoms): 504 to 680 s each on 16 vCPUs (AMD EPYC, Intel Xeon)."]}